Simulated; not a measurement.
{"formula": "LaPdBi", "space_group": "F-43m", "property": "Bader charges", "method": {"name": "r²SCAN+rVV10, with Bader's analysis of the density", "program": "our DFT code", "known_error": "In our tests on over 100 crystals, our DFT code's and VASP's mean charges of an element differed by 0.01 e in the median, and by about 0.3 e at most, in perchlorates, where our DFT code's match a calculation with all the electrons."}, "notes": ["A Bader charge is not an oxidation state: in a salt it's usually smaller, and in an alloy it also counts how the atoms share the space.", "Our own script averages the atoms' charges, and gives any maximum of the density on a bond between two like atoms of a non-metal or metalloid to those atoms.", "The values leave out spin–orbit coupling.", "The remaining notes are on the crystal's structure and ground state.", "The ground state's two gaps alone don't show whether spin–orbit coupling has inverted the bands.", "Without spin–orbit coupling, the gap in r²SCAN+rVV10 of a compound of Pb, Bi or Po can be far wider than the real one, as it is in PbTe and Bi₂Te₃.", "With spin–orbit coupling a gap in r²SCAN+rVV10 is usually too narrow, unless the bands are inverted, so it needn't be nearer the real one than the gap without."], "structure": {"cell": {"a": 6.888}, "sites": [["La", "4a", 0, 0, 0], ["Pd", "4c", 0.25, 0.25, 0.25], ["Bi", "4b", 0.5, 0.5, 0.5]], "relaxed_in": "r²SCAN+rVV10", "starting_structure": "a calculated one from the Materials Project"}, "values": {"mean_charges_e": {"La": 1.53, "Pd": -0.88, "Bi": -0.64}, "mean_basin_volumes_Å3": {"La": 23.0, "Pd": 23.5, "Bi": 35.2}}, "ground_state": {"method": "r²SCAN+rVV10", "program": "our DFT code", "energy_above_hull_meV_per_atom": 0, "magnetic_order": "none"}, "run_times": {"this_property": ["Our DFT code, r²SCAN+rVV10 single point with Bader charges (3 atoms, 8×8×8 k-mesh): 8 s on 4 vCPUs (AMD EPYC)."]}}